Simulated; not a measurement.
{"formula": "Bi2O2(TeO3)", "space_group": "Aem2", "property": "one free layer's structure and bands, and the energy to peel it off the crystal", "method": {"name": "r²SCAN+rVV10, with HSE06 for the gap that is marked so", "program": "dft", "known_error": "In our tests its exfoliation energies lay within the wide scatter of measurements for three crystals and 35% under the one measurement for a fourth, the gaps of 11 monolayers were on average a fifth narrower than tunnelling spectra give on a substrate (which itself narrows them), and the ionisation energies of three dichalcogenides were within 0.15 eV of the usual values on a substrate, so that with the narrow gaps their affinities came out 0.4 to 0.6 eV too large, while wide-gap BN's ionisation energy was 1.5 eV too small. Those tests were all without HSE06."}, "notes": ["Here k is in the reciprocal vectors of the layer's cell.", "The layer's other figures leave out spin–orbit coupling.", "The shortest contact between the crystal's layers is Te–O.", "The layer was relaxed with about 14 Å of vacuum between its images, keeping its symmetry, and wasn't tested for distortions or unstable vibrations. Its cell is converged to about 0.3% by its stress, with any steps made between relaxations in fixed cells.", "The space group and the ground state are the bulk crystal's, as are the sizes of the errors in the later notes, though their warnings about the method hold for the layer too.", "The remaining notes are on the crystal's structure and ground state.", "Without spin–orbit coupling, a wide gap in r²SCAN+rVV10 of an oxide of Bi is typically within about 10% of the measured edge of absorption."], "caution": "Some of these results are doubtful; see the notes after them.", "structure": {"free_layer": {"layer_group_in_its_standard_setting": "cm2e", "cell": {"a": 5.489, "b": 8.704, "gamma": 108.38}, "columns": ["element", "x", "y", "height_Å"], "atoms": [["Bi", 0.295, 0.5, -4.338], ["Bi", 0.7679, 0.5, -1.391], ["Bi", 0.1284, 0.1699, -1.253], ["Bi", 0.4585, 0.83, -1.253], ["Bi", 0.6284, 0.1699, 1.253], ["Bi", 0.9585, 0.83, 1.253], ["Bi", 0.2679, 0.5, 1.391], ["Bi", 0.795, 0.5, 4.338], ["Te", 0.6237, 0.1624, -4.233], ["Te", 0.9614, 0.8376, -4.233], ["Te", 0.1237, 0.1624, 4.233], ["Te", 0.4614, 0.8376, 4.233], ["O", 0.4428, 0.2947, -4.904], ["O", 0.6482, 0.7053, -4.904], ["O", 0.0839, 0.685, -3.387], ["O", 0.8989, 0.315, -3.387], ["O", 0.4273, 0.0813, -2.725], ["O", 0.8459, 0.9187, -2.725], ["O", 0.4138, 0.5, -2.407], ["O", 0.4876, 0.321, -0.227], ["O", 0.6666, 0.679, -0.227], ["O", 0.2464, 0.0, 0.0], ["O", 0.7464, 0.0, 0.0], ["O", 0.1666, 0.679, 0.227], ["O", 0.9876, 0.321, 0.227], ["O", 0.9138, 0.5, 2.407], ["O", 0.3459, 0.9187, 2.725], ["O", 0.9273, 0.0813, 2.725], ["O", 0.3989, 0.315, 3.387], ["O", 0.5839, 0.685, 3.387], ["O", 0.1482, 0.7053, 4.904], ["O", 0.9428, 0.2947, 4.904]], "relaxed_in": "r²SCAN+rVV10"}, "bulk_crystal": {"cell": {"a": 11.541, "b": 16.442, "c": 5.497}, "sites": [["Bi", "4c", 0.1208, 0.25, 0], ["Bi", "4c", 0.3763, 0.25, 0.4821], ["Bi", "8d", 0.1088, 0.085, 0.4682], ["Te", "8d", 0.3685, 0.0797, 0.9602], ["O", "4a", 0, 0, 0.2671], ["O", "4c", 0.2095, 0.25, 0.3492], ["O", "8d", 0.0186, 0.1606, 0.1884], ["O", "8d", 0.2349, 0.0454, 0.1214], ["O", "8d", 0.2965, 0.1593, 0.7682], ["O", "8d", 0.4336, 0.1449, 0.2061]], "relaxed_in": "r²SCAN+rVV10", "starting_structure": "a measured one from the Crystallography Open Database"}}, "values": {"exfoliation_energy_meV_per_Å2": 39.0, "exfoliation_energy_meV_per_atom": 55, "layer_band_gap_eV": 3.29, "layer_gap_is_direct": true, "layer_valence_top_at": "k = (0, 0.5)", "layer_conduction_bottom_at": "k = (0, 0.5)", "layer_band_gap_hse06_eV": 3.98, "layer_band_gap_with_spin_orbit_eV": 3.03, "layer_ionisation_energy_eV": 5.7, "layer_electron_affinity_eV": 2.41, "layer_magnetic_order": "none", "layer_thickness_between_outermost_nuclei_Å": 9.81, "layer_strain_when_freed_percent": {"least": -0.1, "greatest": 0.5}, "layer_spacing_in_the_crystal_Å": 11.54, "shortest_contact_between_layers_Å": 2.88}, "ground_state": {"method": "r²SCAN+rVV10", "program": "dft", "energy_above_hull_meV_per_atom": 0, "magnetic_order": "none"}, "notes_on_the_results": {"notes": ["Where the edges lie is less sure than the gap, since other valleys may come close.", "In HSE06, by the DFT code, at the same positions and without spin–orbit coupling, the layer's gap is 3.98 eV, direct or nearly so. The crystal's gap in HSE06 is 3.14 eV.", "In the DFT code's r²SCAN+rVV10, the layer's gap is 3.03 eV with spin–orbit coupling and 3.29 eV without. The edges weren't searched for, so the gap with it may be narrower."]}, "run_times": {"this_property": ["r²SCAN+rVV10 single point, 9 runs (32 atoms): from 18 s (45 k-points) to 56 s (15 k-points, cell with vacuum) on 16 vCPUs (AMD EPYC), summing to 4.9 min.", "r²SCAN+rVV10 single point (32 atoms, 12 k-points, cell with vacuum): 58 s on 4 vCPUs (AMD EPYC).", "r²SCAN+rVV10 relaxation in a fixed cell, 4 runs (32 atoms, 15 k-points, cell with vacuum): from 2.5 min to 4.2 min (both of those: 5 steps) on 16 vCPUs (AMD EPYC), summing to 14 min.", "r²SCAN+rVV10 single point with band energies, 4 runs (32 atoms, cell with vacuum): from 40 s (12 k-points, bands at 8 k-points) to 75 s (15 k-points, bands at 8 k-points) on 16 vCPUs (AMD EPYC), summing to 3.9 min.", "HSE06 single point with band energies, 2 runs (32 atoms): 95 s (24 k-points, bands at 1 k-point) and 2.1 min (5 k-points, bands at 2 k-points, cell with vacuum) on 32 vCPUs (AMD EPYC).", "r²SCAN+rVV10+SOC single point with band energies (32 atoms, 12 k-points, bands at 9 k-points, cell with vacuum): 7.8 min on 16 vCPUs (AMD EPYC).", "Together these used 10 vCPU-hours."]}}